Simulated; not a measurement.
{"film": "Mo", "face": "Mo(110)", "precursor": "Mo(CH2CHCH2)4", "co_reactants": ["O3"], "about": "A calculated cycle of thermal atomic layer deposition (ALD), in growth on one face of the film itself, so it says nothing of nucleation on another material. Its values are calculated, and use a measurement only where they say so. The precursor and the process may never have been tried, and volatility wasn't calculated. * marks an adsorbed species, (g) a gas and (s) a solid. Formulas show which atoms are joined, and no multiple bonds.", "caveat": "In rev-vdW-DF2's tests of this slab with Cl, CO and an adatom, a finer k-mesh than the energies' moved an energy of adsorption by up to 0.03 eV (1.5%), a wider cell (where the site was the same) by 0.02 eV (0.8%), and more held layers by 0.02 eV (0.9%), where the percentages are of those energies' mean size.", "series": ["Thermal ALD on Mo(110) with O3, in which the metal's precursor changes", "Thermal ALD on Mo(110) from Mo(CH2CHCH2)4, in which the co-reactant changes", "Thermal ALD from Mo(CH2CHCH2)4 and O3, in which the film or its face changes"], "conditions": "Mo(CH2CHCH2)4 at 10 Pa for 2 s, then O3 at 100 Pa for 10 s, each followed by 5 s in vacuum.", "method": {"slab": "The slab was cut from the crystal at rev-vdW-DF2's lattice (a = 3.149 Å), and is 6.7 Å thick, with its lowest 50% of atoms held.", "dft": "Plane-wave PAW DFT in our DFT code. Each adsorbed fragment and each step was calculated alone on a slab about 11 to 14 Å wide. Learned potentials proposed poses and paths, and rev-vdW-DF2 gave the structures and the adsorbates' harmonic vibrations. r²SCAN+rVV10, optB88-vdW and RPBE are single points on those. optB88-vdW is close kin to rev-vdW-DF2, so their agreement shows little. RPBE has no dispersion, and can leave a molecule unbound on those structures, which acts as a false barrier to its landing, so its kinetics means little for bulky precursors.", "network": "The steps were listed by rule: the loss of each ligand, the scissions of small fragments, chosen transfers of H and of ligands, and the ways to volatile products. A step outside that list may be faster. A metal complex or silane that any of our cycles doses is taken only in the pose in which it lands, even where a step makes it on the face. Some have a form that is lower by 0.2 to about 2 eV, so such a step can be far too slow. A larger ligand breaks down only by the one or two routes that a rough search with the learned potential PET-MAD found easiest, and takes H in one order. That choice matters: for one Ru precursor, adding other cycles' carbon fragments cut the growth 7 to 600 times, and the precursor's own deposition thousands of times.", "rates": "Harmonic transition-state theory, on the adsorbates' own modes less a saddle's lowest, with those under 50 cm⁻¹ raised to that, and ideal gases with their full entropy. There's no tunnelling, and equivalent paths count once. Diffusion and a molecule's landing in its adsorbed state are assumed to have no barrier. An atom joins or leaves a solid, with no barrier, as a bare adatom. On a flat face a lone one usually lies well above the solid, so the last ligand may leave more easily at a real step or island. A metal atom can also do so with one of the face's O, as at a kink, and in a further run with one halogen. Either can give etching, which may or may not be real. Where DFT's layers of a compound film's own elements, or of Al or Zn, gather into islands, atoms also pass straight between those and the solids, which can speed etching as well as growth, though a step's values are a lone adatom's. Other atoms first have to leave theirs.", "simulation": "Our own mean-field rate equations, with 15 sites a nm² and nothing fitted to measurements, ran from the clean face for up to 100 cycles. Residues can go on building up for thousands, so even a growth that isn't marked as still changing may later fall, or stop. By-products never return, one with a metal, Si or B but no C or H leaves no faster than its vapour pressure in that functional allows (where it isn't also a reactant, and the calculated solids and 100 Pa of O2 can make it up; RPBE's is often many powers of ten above the others', and can give false etching), and the face keeps its structure. In a cycle, residues stay on top and block the face, and a solid that their chemical potentials favour is only noted. The precursor was also run by itself, on the steps that all its cycles on this face share, and once more with its metal's carbides, nitrides, oxides and phosphides free to grow and one atomic layer of the film within reach. Any carbon of its own can also become graphite, with no barrier, in a third such run, and in no other. In those three its own O, and its N except on a nitride, are crowded as its other fragments are. No other solid has a surface of its own, so the model can miss the growth of an oxide that ends a real window. The cycles ended sooner only where they repeated exactly, or were very slow to integrate. Any others are marked as still changing if their deposit varied by over 5% plus 0.005 atoms a nm² in the last 30, unless they swing. A swing's mean can depend on the time steps. Bare foreign adatoms that are under 1e-20 a site name no solid, unless the face also holds islands of them, or bare carbon chains.", "crowding": "A fragment's binding weakens as in DFT's layers of it, or of one with the same two or more atoms other than H, and steeply beyond the densest, which a small cell can make too sharp for a large ligand. Any other, and NH3, is raised by the layer's spreading pressure times its van der Waals footprint, and if it's volatile by at most its binding. Any attraction in DFT's layers is left out, unless single atoms gather into islands. A gas with a calculated vapour pressure counts as volatile above 1e-4 Pa, a sharp switch that can itself start or stop the growth. Only this cycle's own layers lend their curves, so another cycle on this face may crowd the same fragment differently. A molecule that may lie on top of the layer takes almost no room, so one that evaporates slowly can pile up past a layer. A metal complex's saddle is raised as its reactants are, and any other by the mean of its two sides. There are no hydrogen bonds between unlike species, so NH3 and H2O are hindered too much. In 5678 of our rev-vdW-DF2 calculations of a fragment or a saddle in a layer of another, made after this rule was chosen, the mean rise was 0.52 eV, and 0.80 eV by this rule, whose mean error was 0.50 eV (77% of the rises' mean size). 40% of those layers were of O, CO, Cl or F, and 75% on pure metals. A full layer can jam, since a step's products need their whole size in it, which can give a false lack of growth. Growth can be very sensitive to those sizes: making one residue 7% smaller cut one cycle's a hundredfold, and giving fragments that differ only in H their own sizes, in place of one, moved some onsets by over 200 K, in several functionals alike. The model also assumes that H crowds only H, that bare metal atoms crowd only each other, that a co-reactant's own O, N, halogen, Si, B, Al or Zn species crowd only each other (but for O beside a halide or oxide precursor), and that all the rest crowd each other. In DFT's layers those groups do crowd each other. The assumption stands in for a real layer's defects and for reactions on top of it, so the groups' amounts can add up to more than a real face holds. One further run has a single group. Where a layer was calculated in two cells, and its lone fragment binds more strongly in the wider one than in the narrower, that gain is left out, as is any smaller repulsion."}, "checks_against_measurements": ["This model missed our pass mark against published processes (70% of each outcome right, and temperatures within 50 K, better than guessing their median and 75% in order). So did an earlier version, whose cases guided its changes. It ran at its own doses, on flat faces, and is fitted to no case, but wasn't built blind to any. Growth counted, self-limited or not, at any temperature that the paper tried, unless one foreign solid stayed favoured. The figures are rev-vdW-DF2's. Its new cases are too few for a pass. Of 6 processes that grew the metal, it grew it in 3, but all of those are just old cases with one more dose. In 6 that grew an oxide or a nitride, it grew no metal, but nothing else either. For 7 precursors, its temperatures of decomposition were a mean 219 K from the published ones (42% of the absolute temperature; +162 K with its sign), or 120 K (23%; +40 K) if their carbon can become graphite, against 85 K for guessing their median. Many of the published ones are only upper bounds, and one is disputed. On the old cases, which are no test of the changes, it grew the metal in 19 of the 24 that did (RPBE in 4, and rev-vdW-DF2 in 2 if every adsorbate crowds every other), and wrongly in 3 of the 11 that didn't. It was off by 78 K (16%; +58 K) in 18 lowest reported temperatures of growth, against 47 K for guessing, and by 267 K (50%; +255 K) in 8 of decomposition, or 126 K (24%; +37 K) with graphite, against 86 K. Temperatures outside 50 to 650 °C count as those ends, and without graphite 9 of the 15 precursors didn't decompose below 650 °C. Most of the processes that grew the metal burn the ligands of Ru, Rh or Ir, and none confirms the model's growth from a chloride, or of a silicide or an aluminide.", "The model also missed our pass mark on published processes for Co, Cu, Ni, Pt, W and four nitrides, with no silicide or aluminide among them. They were listed beforehand, but the model was then changed after runs on closely related cycles, and a few weren't calculated. In rev-vdW-DF2 it grew the metal in 13 of 15 that did (7 if every adsorbate crowds every other, and 4 in RPBE), though two of those were only a Cu precursor's own decomposition. The count stayed at 13 until more of nitrogen's steps were added, which made it 14, but that came after these results had been seen, so the gain is no test. It grew the metal in just 2 of 12 more that had been set aside as poorer tests. It grew a conducting nitride in 2 of 10 that did, and only from 450 °C. Of 28 that gave an oxide, another nitride or nothing, it wrongly grew the conductor in 11 (4 with that crowding), and nothing in 14. With O₂ or O₃ as the only co-reactant, all 12 processes of Co, Cu, Ni and W really gave oxides, but it gave the metal in 7. It was off by a mean 122 K (23% of the absolute temperature; +89 K with its sign) in 11 lowest reported temperatures of growth, most of all on the nitrides, against 79 K for guessing their median. In 11 temperatures of decomposition, many only bounds and none on Cu or Ni, it was off by 264 K (51%; +264 K), or 135 K (26%; +84 K) with graphite, against 66 K. Those figures count as 650 °C the 2 that didn't grow below that, and the 7 that didn't decompose (1 with graphite).", "Against the tabulated enthalpies of 26 whole reactions of 12 precursors (halides, carbonyls and RuO₄), for each molecule of precursor, the mean absolute error was 1.57 eV (47% of the mean size) in rev-vdW-DF2, 1.59 (47%) in r²SCAN+rVV10, 1.94 (57%) in optB88-vdW and 1.76 (52%) in RPBE. Every one was too far uphill in every method, so the methods' spread doesn't show this error. VASP repeated three of them in all but RPBE, and was a further 0.05 to 0.36 eV uphill (2% to 13% of the error). In rev-vdW-DF2, 93 differences between them of over 0.3 eV (5.1 on average) were 15% off, and 95% had the right sign. So rev-vdW-DF2 missed our pass mark (0.5 eV and 15%). For 3 that burn two precursors' ligands, the mean absolute error was 5.53 eV (8.9% of the mean size) in rev-vdW-DF2, 4.46 (7.1%) in r²SCAN+rVV10, 5.67 (9.1%) in optB88-vdW and 4.88 (7.8%) in RPBE. So rev-vdW-DF2 missed our pass mark (the same).", "Against 15 barriers of small molecules on Ru, Rh, Ir and NiAl, derived from measurements (three are those of functionals that match molecular beams, one of them RPBE), the mean absolute error was 0.41 eV (46% of the mean size) in rev-vdW-DF2, 0.50 (55%) in r²SCAN+rVV10, 0.35 (39%) in optB88-vdW and 0.16 (18%) in RPBE. On average rev-vdW-DF2 put the 7 from the gas 0.56 eV (77%) too low, the 5 splittings on the surface 0.29 eV (31%) too low and the 3 recombinations 0.28 eV (22%) too high. In rev-vdW-DF2, 29 differences between them of over 0.2 eV (0.87 on average) were 58% off, and 86% had the right sign. So rev-vdW-DF2 missed our pass mark (0.2 eV and 25%, with differences under 50% off and 85% right in sign). RPBE met it. Trends between faces are barely tested. No measured case had a halogen, a precursor or a large ligand, or was on Mo or a silicide.", "Against 9 binding energies of H, O and small molecules on Ru, Rh and Ir, derived from measurements, the mean absolute error was 0.33 eV (29% of the mean size) in rev-vdW-DF2, 0.49 (43%) in r²SCAN+rVV10, 0.33 (29%) in optB88-vdW and 0.29 (25%) in RPBE. In rev-vdW-DF2, all of them were too strong. RPBE's error is mostly that of NH₃ and two alkanes, which it binds too weakly or not at all. In rev-vdW-DF2, 7 differences between them of over 0.2 eV (0.61 on average) were 25% off, and 100% had the right sign. So rev-vdW-DF2 missed our pass mark (0.2 eV and 25%, with differences under 50% off and 85% right in sign). Trends between faces are barely tested. No measured case had a halogen, a precursor or a large ligand, or was on Mo or a compound."], "this_network": {"fragments": 57, "steps": {"with a saddle": 103, "with no saddle on their lowest proposed path": 1, "with an estimated top": 8, "dropped, since a fragment of theirs falls apart by itself": 1, "left out for want of a value": 2}, "layers": 11, "left_out": ["Mo(CH2CHCH2)2* + H* → Mo(CH2CHCH2)* + CH3CHCH2*", "Mo(CH2CHCH2)2* + O* → Mo(CH2CHCH2)(CH2CHCH)* + OH*"]}, "how_steps_are_given": "Each functional's list is the reaction energy and the barrier (electronic, in eV), and log10 of the rate constant per second at 200, 300 and 400 °C. All are for the bare face, and count from reactants that lie apart, so crowding changes them. A rate is the constant times each reactant's coverage, and a landing's is for one site at its dose's pressure. The bonds and the prefactor are rev-vdW-DF2's, and the prefactor goes with the electronic barrier at 300 °C. The lists of fastest steps rank only scissions, chosen transfers and desorption, and not additions or most other reverse steps, which may be faster.", "cycle": {"simulation": "rev-vdW-DF2's at 400 °C", "outcome": "self-limited growth", "its last cycle's balance for each Mo atom, to two figures, without traces but with side reactions, which an endless supply of gas can make huge": "Mo(CH2CHCH2)4(g) + 1.3e+07 O3(g) → Mo(s) + 12 CO2(g) + 0.18 CO(g) + 10 H2(g) + 1.9e+07 O2(g)", "route": "One closed route along that cycle's net flows, for one unit of Mo. Others run beside it, so its net reaction needn't be the balance.", "net": {"reaction": "Mo(CH2CHCH2)4(g) + 8 O3(g) → Mo(s) + 12 CO2(g) + 10 H2(g)", "electronic energy, and free energy at 200, 300 and 400 °C with each gas at 1 bar, in eV": {"rev-vdW-DF2": [-58.34, -67.73, -69.38, -71.05], "r²SCAN+rVV10": [-61.0, -70.39, -72.05, -73.71], "optB88-vdW": [-58.92, -68.31, -69.97, -71.63], "RPBE": [-59.78, -69.17, -70.83, -72.49]}, "agreement": "The functionals agree on the sign at 300 °C, where they differ by up to 2.67 eV, or 4% of its mean size.", "by_other_methods": {"about": "Enthalpy at 298 K, partly from measurement. The gases and the solid's free atoms are in each method, in Gaussians, with rev-vdW-DF2's vibrations. The atoms condense by their elements' measured enthalpies of sublimation (CRC Handbook, 2000), and a compound forms from its elements in rev-vdW-DF2. It has no spin–orbit coupling, whose lowering of a heavy atom would put deposition further downhill. No rate or simulation uses it. Against the tabulated enthalpies of 12 reductions of gaseous halides and oxides by H₂, the mean absolute error was 0.46 eV (20% of the mean size) in ωB97M-V, 0.55 (23%) in ωB97M(2) and 0.35 (15%) in CCSD(T). So ωB97M-V missed our pass mark (0.5 eV and 15%). On the 26 reactions by which the slabs' methods were checked, the mean absolute error was 0.72 eV (21% of the mean size) in ωB97M-V, 0.85 (25%) in ωB97M(2) and 0.32 (9.4%) in CCSD(T). On the 3 that burn ligands, the mean absolute error was 1.68 eV (2.7% of the mean size) in ωB97M-V, 1.68 (2.7%) in ωB97M(2) and 0.32 (2.1%) in CCSD(T) (on the 1 that gave a value). No scored case had Rh or Ir.", "enthalpy_at_25_°C_eV": {"CCSD(T)": -64.31, "ωB97M-V": -66.47, "ωB97M(2)": -65.88}}}, "doses": [{"dose": "Mo(CH2CHCH2)4", "sum": "Mo(CH2CHCH2)4(g) → Mo(s) + 10 H2(g) + 6 C2*", "steps": [{"step": "Mo(CH2CHCH2)4(g) → Mo(CH2CHCH2)4*", "rev-vdW-DF2": [-2.42, 0.0, 3.7, 3.7, 3.6], "r²SCAN+rVV10": [-2.95, 0.0, 3.7, 3.7, 3.6], "optB88-vdW": [-2.16, 0.0, 3.7, 3.7, 3.6], "RPBE": [-0.26, 0.0, 3.7, 3.7, 3.6]}, {"step": "Mo(CH2CHCH2)4* → Mo(CH2CHCH2)3(CH2CHCH)* + H*", "rev-vdW-DF2": [-4.42, 0.53, 7.9, 8.7, 9.4], "r²SCAN+rVV10": [-4.67, 0.66, 6.5, 7.6, 8.4], "optB88-vdW": [-4.1, 0.61, 7.1, 8.1, 8.8], "RPBE": [-3.17, 0.92, 3.7, 5.3, 6.4], "bonds_at_the_saddle": "C–H 1.31 Å", "log10_prefactor": 13.4}, {"step": "Mo(CH2CHCH2)3(CH2CHCH)* → Mo(CH2CHCH2)3* + CH2CHCH*", "note": "Its top isn't a converged saddle, but is held where a learned potential's was.", "rev-vdW-DF2": [-0.34, 1.57, -2.0, 0.9, 3.0], "r²SCAN+rVV10": [-0.36, 1.68, -3.2, 0.0, 2.2], "optB88-vdW": [-0.35, 1.44, -0.6, 2.1, 4.0], "RPBE": [-0.66, 1.12, 2.8, 4.9, 6.4], "log10_prefactor": 14.7}, {"step": "Mo(CH2CHCH2)3* → Mo(CH2CHCH2)2* + CH2CHCH2*", "rev-vdW-DF2": [-1.26, 0.07, 12.2, 12.3, 12.4], "r²SCAN+rVV10": [-1.43, 0.07, 12.2, 12.3, 12.4], "optB88-vdW": [-1.13, 0.08, 12.1, 12.2, 12.3], "RPBE": [-1.07, 0.09, 12.0, 12.1, 12.2], "bonds_at_the_saddle": "Mo–C 2.65 Å", "log10_prefactor": 12.9}, {"step": "Mo(CH2CHCH2)2* → Mo(CH2CHCH2)(CH2CHCH)* + H*", "rev-vdW-DF2": [-0.03, 0.62, 7.9, 8.9, 9.6], "r²SCAN+rVV10": [-0.04, 0.68, 7.3, 8.4, 9.1], "optB88-vdW": [-0.09, 0.65, 7.6, 8.7, 9.4], "RPBE": [-0.26, 0.66, 7.5, 8.6, 9.3], "bonds_at_the_saddle": "C–H 1.68 Å", "log10_prefactor": 14.3}, {"step": "Mo(CH2CHCH2)(CH2CHCH)* → Mo(CH2CHCH2)* + CH2CHCH*", "rev-vdW-DF2": [-0.05, 0.9, 3.7, 5.3, 6.4], "r²SCAN+rVV10": [-0.03, 0.95, 3.2, 4.9, 6.1], "optB88-vdW": [-0.02, 0.9, 3.7, 5.3, 6.4], "RPBE": [0.09, 1.02, 2.5, 4.3, 5.6], "bonds_at_the_saddle": "Mo–C 3.18 Å", "log10_prefactor": 13.2}, {"step": "CH2CHCH2* → CH2CHCH* + H*", "times": "2", "rev-vdW-DF2": [-0.37, 0.53, 9.2, 10.0, 10.6], "r²SCAN+rVV10": [-0.41, 0.58, 8.7, 9.6, 10.3], "optB88-vdW": [-0.37, 0.54, 9.1, 9.9, 10.5], "RPBE": [-0.35, 0.57, 8.9, 9.7, 10.4], "bonds_at_the_saddle": "C–H 1.76 Å", "log10_prefactor": 14.7}, {"step": "CH2CHCH* → CHCHCH* + H*", "times": "4", "rev-vdW-DF2": [-0.43, 0.39, 10.3, 10.8, 11.2], "r²SCAN+rVV10": [-0.51, 0.4, 10.2, 10.7, 11.1], "optB88-vdW": [-0.37, 0.41, 10.0, 10.6, 11.0], "RPBE": [-0.35, 0.4, 10.1, 10.7, 11.1], "bonds_at_the_saddle": "C–H 1.53 Å", "log10_prefactor": 14.2}, {"step": "CHCHCH* → C2H2* + CH*", "times": "4", "rev-vdW-DF2": [-1.16, 0.17, 11.2, 11.5, 11.7], "r²SCAN+rVV10": [-1.32, 0.15, 11.5, 11.8, 11.9], "optB88-vdW": [-1.18, 0.18, 11.1, 11.5, 11.7], "RPBE": [-1.22, 0.16, 11.4, 11.6, 11.9], "bonds_at_the_saddle": "C–C 1.84 Å", "log10_prefactor": 13.1}, {"step": "C2H2* → CHC* + H*", "times": "4", "rev-vdW-DF2": [-0.03, 1.07, 3.5, 5.3, 6.5], "r²SCAN+rVV10": [-0.08, 1.12, 3.0, 4.8, 6.1], "optB88-vdW": [-0.01, 1.1, 3.2, 5.0, 6.3], "RPBE": [0.01, 1.12, 3.0, 4.9, 6.2], "bonds_at_the_saddle": "C–H 1.69 Å", "log10_prefactor": 14.7}, {"step": "CHC* → C2* + H*", "times": "4", "rev-vdW-DF2": [-0.15, 1.0, 3.8, 5.5, 6.6], "r²SCAN+rVV10": [-0.21, 1.02, 3.6, 5.3, 6.5], "optB88-vdW": [-0.14, 1.05, 3.3, 5.1, 6.3], "RPBE": [-0.1, 1.05, 3.3, 5.0, 6.3], "bonds_at_the_saddle": "C–H 1.39 Å", "log10_prefactor": 14.3}, {"step": "CH* → C* + H*", "times": "4", "rev-vdW-DF2": [-0.01, 1.11, 2.3, 4.2, 5.5], "r²SCAN+rVV10": [-0.03, 1.18, 1.5, 3.5, 4.9], "optB88-vdW": [0.04, 1.17, 1.6, 3.6, 5.0], "RPBE": [0.16, 1.24, 0.9, 3.0, 4.5], "bonds_at_the_saddle": "C–H 1.53 Å", "log10_prefactor": 13.9}, {"step": "2 C* → C2*", "times": "2", "rev-vdW-DF2": [-0.13, 1.65, -4.3, -1.3, 0.9], "r²SCAN+rVV10": [-0.1, 1.72, -5.0, -1.9, 0.4], "optB88-vdW": [-0.21, 1.57, -3.5, -0.6, 1.4], "RPBE": [-0.35, 1.39, -1.5, 1.1, 2.8], "bonds_at_the_saddle": "C–C 2.06 Å", "log10_prefactor": 13.2}, {"step": "2 H* → H2*, with no saddle by assumption", "times": "10", "note": "Many starts of H2* fell apart as they relaxed on the learned potential PET-MAD, so the simulation lets it split and rejoin with no saddle, beside any path that has one. DFT didn't test that.", "reaction_energy_eV": {"rev-vdW-DF2": 1.01, "r²SCAN+rVV10": 1.13, "optB88-vdW": 0.99, "RPBE": 0.95}}, {"step": "H2* → H2(g)", "times": "10", "rev-vdW-DF2": [0.4, 0.4, 10.5, 11.1, 11.6], "r²SCAN+rVV10": [0.49, 0.49, 9.5, 10.3, 10.9], "optB88-vdW": [0.35, 0.35, 11.0, 11.6, 11.9], "RPBE": [0.21, 0.21, 12.6, 12.8, 13.0], "log10_prefactor": 14.7}, {"step": "MoO(CH2CHCH2)* → MoO* + CH2CHCH2*", "note": "Its lowest proposed path had no saddle. Any further barrier is the height of a pose on that path over the lowest one.", "rev-vdW-DF2": [0.42, 1.17, -0.1, 2.1, 3.6], "r²SCAN+rVV10": [0.42, 1.26, -1.0, 1.3, 3.0], "optB88-vdW": [0.45, 1.18, -0.2, 2.0, 3.5], "RPBE": [0.53, 1.29, -1.3, 1.1, 2.8], "log10_prefactor": 12.4}, {"step": "MoO* → Mo(s) + O*, as at a kink, with no saddle by assumption", "reaction_energy_eV": {"rev-vdW-DF2": -1.58, "r²SCAN+rVV10": -1.63, "optB88-vdW": -1.51, "RPBE": -1.52}}, {"step": "Mo(CH2CHCH2)* + O* → MoO(CH2CHCH2)*", "rev-vdW-DF2": [-0.08, 0.78, 4.7, 6.2, 7.3], "r²SCAN+rVV10": [-0.11, 0.81, 4.4, 6.0, 7.1], "optB88-vdW": [-0.12, 0.72, 5.4, 6.8, 7.8], "RPBE": [-0.2, 0.62, 6.5, 7.7, 8.6], "bonds_at_the_saddle": "Mo–O 2.81 Å", "log10_prefactor": 13.1}]}, {"dose": "O3", "sum": "8 O3(g) + 6 C2* → 12 CO2(g)", "steps": [{"step": "O3(g) → 3 O*", "times": "8", "note": "No minimum was found for O3*, whose pieces stand for it.", "rev-vdW-DF2": [-14.06, 0.0, 5.1, 5.0, 5.0], "r²SCAN+rVV10": [-15.0, 0.0, 5.1, 5.0, 5.0], "optB88-vdW": [-14.25, 0.0, 5.1, 5.0, 5.0], "RPBE": [-12.78, 0.0, 5.1, 5.0, 5.0]}, {"step": "C2* + O* → CCO*", "times": "6", "rev-vdW-DF2": [2.17, 2.7, -15.2, -10.2, -6.7], "r²SCAN+rVV10": [2.36, 2.87, -17.0, -11.7, -8.0], "optB88-vdW": [2.22, 2.74, -15.7, -10.6, -7.0], "RPBE": [1.98, 2.7, -15.2, -10.2, -6.7], "bonds_at_the_saddle": "C–O 1.58 Å", "log10_prefactor": 13.5}, {"step": "CCO* → CO* + C*", "times": "6", "rev-vdW-DF2": [-0.3, 0.84, 4.9, 6.4, 7.5], "r²SCAN+rVV10": [-0.37, 0.89, 4.4, 6.1, 7.2], "optB88-vdW": [-0.3, 0.79, 5.4, 6.9, 7.9], "RPBE": [-0.23, 0.64, 7.0, 8.2, 9.1], "bonds_at_the_saddle": "C–C 1.78 Å", "log10_prefactor": 13.9}, {"step": "C* + O* → CO*", "times": "6", "rev-vdW-DF2": [1.73, 2.56, -13.8, -9.0, -5.7], "r²SCAN+rVV10": [1.88, 2.79, -16.1, -11.0, -7.4], "optB88-vdW": [1.71, 2.54, -13.5, -8.8, -5.5], "RPBE": [1.4, 2.42, -12.3, -7.8, -4.7], "bonds_at_the_saddle": "C–O 1.88 Å", "log10_prefactor": 13.5}, {"step": "CO* + O* → CO2*", "times": "12", "rev-vdW-DF2": [1.47, 1.74, -5.9, -2.7, -0.4], "r²SCAN+rVV10": [1.56, 1.86, -7.2, -3.8, -1.3], "optB88-vdW": [1.51, 1.76, -6.1, -2.8, -0.5], "RPBE": [1.58, 1.77, -6.2, -2.9, -0.6], "bonds_at_the_saddle": "C–O 1.66 Å", "log10_prefactor": 12.6}, {"step": "CO2* → CO2(g)", "times": "12", "rev-vdW-DF2": [1.55, 1.55, 0.1, 3.0, 5.0], "r²SCAN+rVV10": [1.77, 1.77, -2.2, 1.0, 3.3], "optB88-vdW": [1.54, 1.54, 0.2, 3.1, 5.1], "RPBE": [0.58, 0.58, 10.5, 11.6, 12.3], "log10_prefactor": 16.7}]}]}, "competing_reactions": {"fastest_steps_of_each_reactant_and_ligand": {"Mo(CH2CHCH2)4*": [{"step": "Mo(CH2CHCH2)4* → Mo(CH2CHCH2)3(CH2CHCH)* + H*", "values": "as above"}, {"step": "Mo(CH2CHCH2)4* → Mo(CH2CHCH2)3* + CH2CHCH2*", "rev-vdW-DF2": [-4.38, 0.66, 5.3, 6.6, 7.6], "r²SCAN+rVV10": [-4.62, 0.64, 5.5, 6.8, 7.8], "optB88-vdW": [-4.08, 0.55, 6.5, 7.6, 8.4], "RPBE": [-3.48, 0.44, 7.7, 8.6, 9.3], "bonds_at_the_saddle": "Mo–C 2.67 Å", "log10_prefactor": 12.5}, {"step": "Mo(CH2CHCH2)4* + O* → Mo(CH2CHCH2)3(CH2CHCH)* + OH*", "rev-vdW-DF2": [-3.3, 1.22, -0.8, 1.5, 3.0], "r²SCAN+rVV10": [-3.5, 1.38, -2.5, 0.0, 1.8], "optB88-vdW": [-2.99, 1.28, -1.4, 0.9, 2.6], "RPBE": [-2.06, 1.51, -3.8, -1.1, 0.9], "bonds_at_the_saddle": "C–H 1.53 Å, H–O 1.24 Å", "log10_prefactor": 12.2}, {"step": "Mo(CH2CHCH2)4* → Mo(CH2CHCH2)4(g)", "rev-vdW-DF2": [2.42, 2.42, -12.2, -7.2, -3.6], "r²SCAN+rVV10": [2.95, 2.95, -17.9, -11.8, -7.6], "optB88-vdW": [2.16, 2.16, -9.5, -4.9, -1.7], "RPBE": [0.26, 0.26, 10.7, 11.8, 12.5], "log10_prefactor": 14.1}], "CH2CHCH2*": [{"step": "CH2CHCH2* → CH2CHCH* + H*", "values": "as above"}, {"step": "CH2CHCH2* + O* → CH2CHCH* + OH*", "rev-vdW-DF2": [0.74, 1.36, -0.3, 2.0, 3.7], "r²SCAN+rVV10": [0.76, 1.41, -0.9, 1.5, 3.3], "optB88-vdW": [0.75, 1.43, -1.1, 1.4, 3.2], "RPBE": [0.76, 1.41, -0.9, 1.6, 3.3], "bonds_at_the_saddle": "C–H 1.55 Å, H–O 1.22 Å", "log10_prefactor": 14.0}]}, "the_precursor_alone": {"about": "One dose and purge of the precursor on the clean face at 400 °C, in rev-vdW-DF2's simulation.", "gases_given_off_less_taken_up_per_nm2": {"H2(g)": 12, "Mo(CH2CHCH2)4(g)": -1.2}, "left_on_each_nm2": {"C2*": 6.6, "C*": 0.89}, "one_of_its_routes": "Mo(CH2CHCH2)4(g) → Mo(s) + 10 H2(g) + 6 C2*", "steps": [{"step": "Mo(CH2CHCH2)4(g) → Mo(CH2CHCH2)4*", "values": "as above"}, {"step": "Mo(CH2CHCH2)4* → Mo(CH2CHCH2)3(CH2CHCH)* + H*", "values": "as above"}, {"step": "Mo(CH2CHCH2)3(CH2CHCH)* → Mo(CH2CHCH2)3* + CH2CHCH*", "values": "as above"}, {"step": "Mo(CH2CHCH2)3* → Mo(CH2CHCH2)2* + CH2CHCH2*", "values": "as above"}, {"step": "Mo(CH2CHCH2)2* → Mo(CH2CHCH2)(CH2CHCH)* + H*", "values": "as above"}, {"step": "Mo(CH2CHCH2)(CH2CHCH)* → Mo(CH2CHCH2)* + CH2CHCH*", "values": "as above"}, {"step": "Mo(CH2CHCH2)* → Mo* + CH2CHCH2*", "rev-vdW-DF2": [-0.13, 0.54, 6.8, 7.8, 8.5], "r²SCAN+rVV10": [-0.14, 0.53, 6.8, 7.8, 8.5], "optB88-vdW": [-0.15, 0.51, 7.0, 8.0, 8.6], "RPBE": [-0.2, 0.51, 7.0, 8.0, 8.6], "bonds_at_the_saddle": "Mo–C 3.01 Å", "log10_prefactor": 12.5}, {"step": "CH2CHCH2* → CH2CHCH* + H*", "times": "2", "values": "as above"}, {"step": "CH2CHCH* → CHCHCH* + H*", "times": "4", "values": "as above"}, {"step": "CHCHCH* → C2H2* + CH*", "times": "4", "values": "as above"}, {"step": "C2H2* → CHC* + H*", "times": "4", "values": "as above"}, {"step": "CHC* → C2* + H*", "times": "4", "values": "as above"}, {"step": "CH* → C* + H*", "times": "4", "values": "as above"}, {"step": "2 C* → C2*", "times": "2", "values": "as above"}, {"step": "2 H* → H2*, with no saddle by assumption", "times": "10", "values": "as above"}, {"step": "H2* → H2(g)", "times": "10", "values": "as above"}, {"step": "Mo* → Mo(s)", "reaction_energy_eV": {"rev-vdW-DF2": -1.12, "r²SCAN+rVV10": -1.18, "optB88-vdW": -1.03, "RPBE": -0.99}}]}, "by_thermodynamics": {"about": "Each reactant's most favourable overall reaction by itself or with the film, whatever its rate, among the calculated solids and this network's gases, by rev-vdW-DF2's free energy at 300 °C.", "Mo(CH2CHCH2)4": {"reaction": "23 Mo(s) + Mo(CH2CHCH2)4(g) → 12 Mo2C(s) + 10 H2(g)", "electronic energy, and free energy at 200, 300 and 400 °C with each gas at 1 bar, in eV": {"rev-vdW-DF2": [-7.78, -15.34, -16.41, -17.52], "r²SCAN+rVV10": [-6.24, -13.8, -14.87, -15.99], "optB88-vdW": [-7.06, -14.62, -15.69, -16.8], "RPBE": [-4.87, -12.42, -13.49, -14.61]}, "agreement": "The functionals agree on the sign at 300 °C, where they differ by up to 2.92 eV, or 19% of its mean size."}, "O3": {"reaction": "3/2 Mo(s) + O3(g) → 3/2 MoO2(s)", "electronic energy, and free energy at 200, 300 and 400 °C with each gas at 1 bar, in eV": {"rev-vdW-DF2": [-10.72, -9.65, -9.43, -9.23], "r²SCAN+rVV10": [-11.53, -10.45, -10.24, -10.03], "optB88-vdW": [-11.21, -10.13, -9.92, -9.71], "RPBE": [-9.26, -8.18, -7.97, -7.76]}, "agreement": "The functionals agree on the sign at 300 °C, where they differ by up to 2.27 eV, or 24% of its mean size."}}, "decomposition_in_the_gas": {"method": "Single points in Gaussian bases in our DFT code, on PBE0-D3(BJ) structures, for the single steps that a search with the learned potential OrbMol-v2 found likeliest. Saddles have transition-state theory's rates, and bonds that break without one a ceiling, from rejoining at every collision. The rates are for 10 Pa of the vapour in 100 Pa of N2, and are forward ones alone, so less is lost where the products rejoin. Surfaces, chains and routes of several steps aren't counted, and can be far faster. Against 5 measured rates of silanes' and aluminium alkyls' eliminations at high pressure, the rates were off by a mean factor of 18.1 in ωB97M-V, 19.8 in PBE0-D3(BJ) and 86.0 in r²SCAN-D4. As free-energy barriers, in ωB97M-V, 8 differences between them of over 0.2 eV (0.68 on average) were 29% off, and 100% had the right sign. So ωB97M-V missed our pass mark (tenfold, with differences under 50% off and 85% right in sign). No transition metal's rate was checked, nor the slowing at low pressure. These rates aren't in the simulation.", "Mo(CH2CHCH2)4": {"fastest_at_400_°C": "Mo(CH2CHCH2)4 → Mo(CH2CHCH2)3 + CH2CHCH2", "doubts": ["Some of these results are doubtful; see the notes after them."], "log10 of a ceiling on the calculated channels' forward rate per second at 200, 300 and 400 °C": {"ωB97M-V": [0.5, 4.2, 6.1], "PBE0-D3(BJ)": [1.8, 5.1, 6.3], "r²SCAN-D4": [3.1, 5.7, 6.5], "ωB97M(2)": [-4.4, 0.2, 3.4], "CCSD(T)": [-3.0, 1.3, 4.3]}, "notes_on_the_results": {"doubts": ["ωB97M-V's energy of Mo(CH2CHCH2)4 → Mo(CH2CHCH2)3 + CH2CHCH2 is 32 kJ/mol below CCSD(T)'s 255 (both electronic), so the main value is unsure.", "The energy of Mo(CH2CHCH2)4 → Mo(CH2CHCH2)3 + CH2CHCH2 by ωB97M(2) lies 44 kJ/mol outside the other functionals' 199 to 223 (all electronic). Either side may be wrong."]}}, "O3": {"fastest_at_400_°C": "O3 → O2 + O", "log10 of a ceiling on the calculated channels' forward rate per second at 200, 300 and 400 °C": {"ωB97M-V": [0.5, 1.8, 2.7], "PBE0-D3(BJ)": [0.5, 1.8, 2.7], "r²SCAN-D4": [-1.4, 0.2, 1.4], "ωB97M(2)": [0.3, 1.6, 2.5], "CCSD(T)": [-1.6, 0.1, 1.3]}}}}, "simulated_growth": {"about": "Simulated every 25 °C. Growth is the metal's atoms a nm² in the last cycle, and counts from 0.15. It's unlimited, as in chemical vapour deposition, if it's over 30 or if a dose of the precursor by itself still deposits over a quarter as much after 200 to 1,900 s of it, on the shared steps, which lack any traps or routes that this cycle's add. That deposit may then still be changing, by tenfold or more. What one reactant deposits otherwise is named at about that share, and etching is a net loss of the metal. Such rates assume an endless supply of gas. Self-limited growth needn't be saturated, since the cycle may clear the residues that stop a reactant by itself. A window is where growth is self-limited, the metal's share of the deposit is within 9 at.% of the film's, the precursor doesn't go on depositing with its residues, and no foreign solid is named. One is named only if it's favoured at the end of every dose (in unlimited growth, of the precursor's), among the elements and the incomplete set of compounds, nearly all binary, that were calculated. The face also has to hold over one atom a nm² of each of its foreign elements, even if only in whole ligands, so a solid may be favoured within a window too. Of several, the one that gains most for each of its atoms is named, though another may be more stable. Where the cycles swing, and no solid passes that test in all of them, one that passes it in over half of them is named. All four functionals put every checked deposition from a halide, a carbonyl or RuO4 too far uphill, by about half of its enthalpy's mean size, so a lack of growth, or etching, may be false even where they agree.", "doubt": "With O2 or O3 alone, all 12 checked published processes of Co, Cu, Ni and W gave oxides, which can't grow in these cycles, so the growth of metallic Mo is probably false. As the precursor lands, a ligand already lets go of much of its hold on the metal, so its binding includes that, and its first barriers aren't those of the whole molecule. Whether a search finds such a form is partly chance, and can make similar precursors' binding differ by over 2 eV. The precursor's carbon has no sink in the model's main runs, so any that stays shuts the face, and limits the growth by assumption. A lack of deposition by the precursor alone, or a window's upper end, is therefore no sign that it's stable. In the other limit, if its carbon can also become graphite with no barrier, which may be too easy, the precursor alone first goes on depositing at 225 °C in rev-vdW-DF2. Only bare C atoms and chains become graphite, so any other fragments can jam the face, and delay that by over 100 K. Near or below the simulated amounts of O*, DFT's layers rebuild the face or react, so their saturation is unsure, and a real face may go on reacting. Whether rev-vdW-DF2 has a window rests on which adsorbates are assumed to crowd each other.", "rev-vdW-DF2": {"outcomes": {"50 to 375 °C": "no growth of Mo, with solid MoO2 favoured", "400 to 650 °C": "self-limited growth"}, "°C": [100, 150, 200, 250, 300, 350, 400], "Mo in a cycle": [0, 0, 0, 0, 0, 0, 1.2], "Mo from the precursor alone, with no sink for its carbon": [0, 0, 0, 0, 0, 0, 0], "Mo from the precursor alone, if its residues can form solids, and its carbon graphite, with no barrier": [0, 0, 0.084, 1.9, 22, 280, 2600], "earlier_cycles_that_did_grow_where_the_last_doesn't,_if_ten_or_more": {"275 °C": 12, "300 °C": 12, "325 °C": 13, "350 °C": 14, "375 °C": 20}, "C left in broken ligands by its first dose": [3.5, 3.6, 4.3, 13, 14, 14, 14], "at_375_°C_where_the_cycles_give_no_growth": {"left_on_each_nm2": {"O*": 16, "MoO(CH2CHCH2)*": 2.9}}}, "r²SCAN+rVV10": {"outcomes": {"50 to 425 °C": "no growth of Mo, with solid MoO2 favoured", "450 to 650 °C": "self-limited growth"}, "°C": [100, 150, 200, 250, 300, 350, 400], "Mo in a cycle": [0, 0, 0, 0, 0, 0, 0], "Mo from the precursor alone, with no sink for its carbon": [0, 0, 0.027, 0, 0, 0, 0], "Mo from the precursor alone, if its residues can form solids, and its carbon graphite, with no barrier": [0, 0, 0.06, 0.4, 4.0, 46, 490], "earlier_cycles_that_did_grow_where_the_last_doesn't,_if_ten_or_more": {"300 °C": 12, "325 °C": 12, "350 °C": 13, "375 °C": 14, "400 °C": 16}, "where_the_layer_swings_from_cycle_to_cycle_so_that_the_last_ones'_mean_is_given": "125 °C", "C left in broken ligands by its first dose": [3.8, 4.1, 4.9, 7.4, 14, 14, 14], "at_400_°C_where_the_cycles_give_no_growth": {"left_on_each_nm2": {"O*": 15, "MoO(CH2CHCH2)*": 2.9}}}, "optB88-vdW": {"outcomes": {"50 to 375 °C": "no growth of Mo, with solid MoO2 favoured", "400 to 650 °C": "self-limited growth"}, "°C": [100, 150, 200, 250, 300, 350, 400], "Mo in a cycle": [0, 0, 0, 0, 0, 0, 0.88], "Mo from the precursor alone, with no sink for its carbon": [0.0094, 0, 0, 0, 0, 0, 0], "Mo from the precursor alone, if its residues can form solids, and its carbon graphite, with no barrier": [0.022, 0.072, 1.7, 22, 380, 4200, 31000], "earlier_cycles_that_did_grow_where_the_last_doesn't,_if_ten_or_more": {"375 °C": 10}, "where_the_layer_swings_from_cycle_to_cycle_so_that_the_last_ones'_mean_is_given": "75 °C", "C left in broken ligands by its first dose": [4.6, 5.9, 12, 13, 14, 14, 14], "at_375_°C_where_the_cycles_give_no_growth": {"left_on_each_nm2": {"O*": 16, "MoO(CH2CHCH2)*": 2.9}}}, "RPBE": {"outcomes": {"50 to 325 °C": "no growth of Mo, with solid Mo4O11 favoured", "350 to 650 °C": "self-limited growth"}, "°C": [100, 150, 200, 250, 300, 350, 400], "Mo in a cycle": [0, 0, 0, 0, 0, 0.52, 0.92], "Mo from the precursor alone, with no sink for its carbon": [0, 0, 0, 0, 0, 0, 0], "Mo from the precursor alone, if its residues can form solids, and its carbon graphite, with no barrier": [0.081, 0.13, 0.21, 0.32, 0.45, 0.63, 0.85], "still_changing_in_the_last_cycle": "350 °C", "earlier_cycles_that_did_grow_where_the_last_doesn't,_if_ten_or_more": {"300 °C": 27, "325 °C": 56}, "C left in broken ligands by its first dose": [7.8, 7.1, 7.8, 9.0, 11, 11, 11], "at_325_°C_where_the_cycles_give_no_growth": {"left_on_each_nm2": {"O*": 14, "MoO(CH2CHCH2)*": 2.9}}}, "rev-vdW-DF2, if every adsorbate crowds every other": {"50 °C": "no growth of Mo", "75 to 175 °C": "no growth of Mo, with solid C favoured", "200 to 650 °C": "no growth of Mo, with solid MoO2 favoured"}}, "one_simulated_cycle": {"about": "Cycle 22 of rev-vdW-DF2's simulation at 400 °C, on each nm². Only the largest amounts are given.", "doses": [{"dose": "Mo(CH2CHCH2)4", "gases_given_off_less_taken_up": {"H2(g)": 12, "Mo(CH2CHCH2)4(g)": -1.2, "CO2(g)": 0.46, "CO(g)": 0.21}, "left_after_its_purge": {"O*": 14, "C2*": 6.0, "C*": 1.4, "MoO(CH2CHCH2)*": 0.069}}, {"dose": "O3", "gases_given_off_less_taken_up": {"O2(g)": 22000000, "O3(g)": -15000000, "CO2(g)": 13}, "left_after_its_purge": {"O*": 15, "MoO(CH2CHCH2)*": 0.069}}]}, "simulated_window_up_to_400_°C": {"rev-vdW-DF2": "400 °C", "r²SCAN+rVV10": "none", "optB88-vdW": "400 °C", "RPBE": "350 to 400 °C", "agreement": "The functionals disagree on whether there is one.", "rev-vdW-DF2, if every adsorbate crowds every other": "none", "rev-vdW-DF2, if the steps whose tops weren't found have no barrier": "400 °C", "what the precursor's own deposition leaves of each window if its carbon can also become graphite with no barrier": {"rev-vdW-DF2": "none", "optB88-vdW": "none", "RPBE": "none"}, "caveat": "Within rev-vdW-DF2's window, a long dose of the precursor by itself favours solid C. It might go on decomposing on that solid, which the model can't show, so a real window may end far lower.", "solids_within_a_cycle": "At 400 °C rev-vdW-DF2 favours solid C after Mo(CH2CHCH2)4, by 0.46 eV an atom; and MoO2 after O3, by 1.65 eV an atom. The model keeps such atoms on top, for another dose to remove, so a real film may be less pure, or that solid."}}